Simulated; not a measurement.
{"formula": "AgCuPO4", "space_group": "P2_1/c", "property": "Bader charges", "method": {"name": "r²SCAN, with Bader's analysis of the density", "program": "our DFT code", "known_error": "In our tests on over 100 crystals, our DFT code's and VASP's mean charges of an element differed by 0.01 e in the median, and by about 0.3 e at most, in perchlorates, where our DFT code's match a calculation with all the electrons."}, "notes": ["A Bader charge is not an oxidation state: in a salt it's usually smaller, and in an alloy it also counts how the atoms share the space.", "Our own script averages the atoms' charges, and gives any maximum of the density on a bond between two like atoms of a non-metal or metalloid to those atoms.", "The remaining notes are on the crystal's structure and ground state.", "r²SCAN binds monovalent Cu in oxides too weakly against divalent Cu and the metal, by about 0.1 eV for each Cu atom in our test against measurement. So it makes Cu₂O unstable against CuO and Cu, though the real one is stable.", "r²SCAN can choose the wrong magnetic order, or give one to a crystal that really has none."], "caution": "The crystal's structure or ground state is in some doubt; see the notes after the results.", "values": {"mean_charges_e": {"Ag": 0.73, "Cu": 1.27, "P": 3.86, "O": -1.46}, "mean_basin_volumes_Å3": {"Ag": 17.7, "Cu": 10.3, "P": 2.8, "O": 12.8}}, "structure": {"cell": {"a": 7.865, "b": 5.594, "c": 7.535, "beta": 98.68}, "sites": [["Ag", "4e", 0.0688, 0.1195, 0.3071], ["Cu", "4e", 0.4076, 0.1203, 0.6384], ["P", "4e", 0.2754, 0.6172, 0.4912], ["O", "4e", 0.1053, 0.7473, 0.4892], ["O", "4e", 0.2723, 0.0143, 0.8123], ["O", "4e", 0.3109, 0.0592, 0.1519], ["O", "4e", 0.4274, 0.6965, 0.0192]], "relaxed_in": "r²SCAN", "starting_structure": "a measured one from the Crystallography Open Database"}, "ground_state": {"method": "r²SCAN", "program": "our DFT code", "energy_above_hull_meV_per_atom": 3, "magnetic_order": "antiferromagnetic"}, "notes_on_the_results": {"notes": ["The remaining notes are on the crystal's structure and ground state.", "Without a U, the gap in r²SCAN of a compound with moments on an open d shell can be several times too narrow."]}, "run_times": {"this_property": ["Our DFT code, r²SCAN single point with Bader charges (28 atoms, 120 k-points, spin-polarised): 1.7 min on 16 vCPUs (AMD EPYC)."]}}